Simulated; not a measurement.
{"property": "binding of a point defect to a dislocation", "host": "Si", "host_structure": "diamond-cubic", "dislocation": "90° Shockley partial", "burgers_vector": "1/6⟨112⟩, 2.22 Å long", "line": "⟨110⟩", "glide_plane": "{111}", "form": "glide set, with the single-period reconstruction, which in r²SCAN lies 0.06 eV/Å above the lowest form found", "defect": "interstitial Ti", "series": ["Interstitials at the 90° Shockley partial (single period) in Si, by defect", "Interstitial Ti at the dislocations of Si, by dislocation", "Interstitial Ti at the 90° Shockley partial (single period) in diamond-cubic elements, by host"], "definition": "The defect's energy in the perfect crystal less that at its best place found at the core, each over the same cell without it, so that a positive value means attraction. The defect is defined by the atoms added and removed, and may take any shape. The main value has the Fermi level at the middle of each method's own gap, and on each side the charge that HSE06 makes stable there, among those found. The cores' own bands keep their filling.", "cell": "A periodic cell of 576 atoms, 15.4 Å long along the line, has two straight dislocations of opposite sign, joined by a ribbon of intrinsic stacking fault. Each lies 19 Å from the nearest other, and the cell was strained to cancel its mean stress, except along the line. One dislocation takes the defect.", "method": "Plane-wave PAW DFT in our DFT code, at 0 K, with no vibrations or spin–orbit coupling. Every run has a cutoff of 330 eV (the middle of its fade, and below the program's default for many elements) and Gaussian smearing of 0.01 eV. r²SCAN relaxed the structures, at its own lattice. The values in HSE06 and a dielectric-dependent r²SCAN hybrid (8.5% exact exchange, which is 1/ε∞ in r²SCAN) are single points on those. Each supercell's energy follows our DFT code's search for lower electronic states, magnetic ones included. The reference is a perfect supercell of 576 atoms with the same length along the line. Forces are under 0.02 eV/Å, at the k-point (¼, ¼, ¼). Charged cells have Kumagai and Oba's correction, with r²SCAN's static permittivity (a mean of 11.7), and the two cells are aligned by the potential at the atoms farthest from the cores. A charge counts only where our own test finds its carriers bound to the defect, and not spread through the cell or along a core. A carrier that only a hybrid's own relaxation would trap is missed.", "search": "At the core the learned potential PET-MAD made 96 relaxations, from unlike hollows and other places and from random leaps. At each charge of the main search another learned potential relaxed 76 starts. In 304 more in all, the interstitial had changed places with a near atom. DFT relaxed 33 structures: the lowest of those, and at other charges its own lowest. The perfect crystal was searched likewise, with 4 in DFT.", "known_errors": "This kind of calculation missed its small check against measurements. In Si, r²SCAN binds neutral O 44% and neutral B 90% more strongly than measured, and neutral Au 53% more weakly, though measurements average over sites. A weaker check of sites, mostly against images of nitride alloys, passed with 9 of 10: in eight cases in GaN, AlN and diamond (four from one experiment) r²SCAN puts the solute on the observed side of the core, as its size alone would, and in GaN it picks the dislocation that gathers more Al, but not the one that gathers more Mg. Binding energies in other hosts, and the charge levels, are unchecked. In 15 repeats, a cell with 1.8 times the atoms changed r²SCAN's binding by 0.025 eV (3%) on average, and by up to 0.08 eV (20%) for a charged dopant in GaAs. In 5, a longer line changed it by 0.016 eV (1%) on average. In 29 random cases, two searches from different seeds, one twice as wide and neither with exchanges of atoms, gave main values within 0.05 eV in 25. For a vacancy and an interstitial in SiC they differed by 0.6 and 0.7 eV (19 and 66%). In 6 cases the energy at some charge differed by over 0.1 eV, so the other charges and the levels are less sure. On 67 bindings in 14 semiconductors, r²SCAN in VASP differed by 0.024 eV (2%) on average, and at most by 0.18 eV (43%), for Cu in InP. That leaves out five in which VASP ended in another spin state, and those in which it gave no value. In 58 tests of r²SCAN, PBEsol and RPBE on small cells, these settings gave forces within 0.5% of those at 600 eV with the default cores.", "doubts": ["Some of these results are doubtful; see the notes after them."], "charge": {"at_the_core": 1, "in_the_perfect_crystal": 1}, "binding_energy_eV": {"r²SCAN": 0.36, "HSE06": 0.36, "dielectric-dependent r²SCAN hybrid": 0.36}, "agreement": "All find attraction. They span 0.00 eV, or 0% of their mean size.", "by_charge": {"+2": {"r²SCAN at the core": "10 Si at 2.55–3.02 Å, 2.0 μB", "r²SCAN in the perfect crystal": "10 Si at 2.47–2.81 Å, 2.0 μB, and metastable, as freeing carriers to a band gains 0.09 eV"}, "+1": {"r²SCAN at the core": "10 Si at 2.52–3.00 Å, 3.0 μB", "r²SCAN in the perfect crystal": "10 Si at 2.47–2.77 Å, 3.0 μB", "binding_eV": {"r²SCAN": 0.36, "HSE06": 0.36}}, "0": {"r²SCAN at the core": "7 Si at 2.30–2.79 Å, 0.0 μB", "r²SCAN in the perfect crystal": "10 Si at 2.45–2.79 Å, 2.0 μB", "binding_eV": {"r²SCAN": 0.61, "HSE06": 0.64}}, "−1": {"r²SCAN at the core": "10 Si at 2.46–3.01 Å, 1.0 μB, but not stable while the clean core is neutral, so the core itself may hold these carriers", "r²SCAN in the perfect crystal": "10 Si at 2.45–2.77 Å, 1.0 μB, and metastable, as freeing carriers to a band gains 0.06 eV"}, "−2": {"r²SCAN at the core": "10 Si at 2.45–2.98 Å, 0.0 μB, but not stable while the clean core is neutral, so the core itself may hold these carriers", "r²SCAN in the perfect crystal": "not calculated"}}, "charge_levels": {"about": "Transitions between the charges that count, in eV above the perfect crystal's valence edge, so with no shallow, hydrogen-like ones. HSE06 has only the charges that r²SCAN makes stable in or near its gap, at the core or in the crystal. The core's are given only within the window in which the clean core stays neutral, as judged by the clean array's bands and by opening a bond to trap two carriers.", "r²SCAN": {"crystal's_gap": 0.77, "in_the_perfect_crystal": {"+1/0": 0.69}, "window": [0.08, 0.59], "at_the_core": {"+1/0": 0.44}, "binding_eV_with_the_Fermi_level_at_the_window's_ends": [0.36, 0.51]}, "HSE06": {"crystal's_gap": 1.15, "in_the_perfect_crystal": {"+2/+1": 0.14, "+1/0": 1.07}, "window": [0.1, 0.98], "at_the_core": {"+2/+1": 0.24, "+1/0": 0.8}, "binding_eV_with_the_Fermi_level_at_the_window's_ends": [0.46, 0.54]}}, "by_place": {"about": "r²SCAN's binding at each unlike place that it relaxed, with the charge +1 there and in the perfect crystal.", "columns": ["x from the core's middle (Å)", "y", "the clean site's volume (% over the crystal's)", "nearest atoms", "binding (eV)"], "rows": [[-2.8, 1.1, 0.9, "10 Si at 2.52–3.00 Å", 0.36], [0.8, -1.8, -2.9, "10 Si at 2.40–2.97 Å, with 1 μB, for 3 in the crystal", 0.27], [0.0, 1.2, 1.8, "6 Si at 2.36–2.94 Å, with 1 μB, for 3 in the crystal", 0.22], [-3.0, 1.2, 1.2, "10 Si at 2.40–2.95 Å", 0.14], [-0.5, 1.8, 3.9, "9 Si at 2.51–2.99 Å", 0.13], [3.3, 1.0, 0.5, "8 Si at 2.41–3.00 Å, with 1 μB, for 3 in the crystal", -0.05], [-1.5, -5.2, -4.1, "10 Si at 2.43–2.74 Å", -0.08], [-2.4, -2.0, -1.3, "10 Si at 2.43–2.95 Å", -0.1]]}, "structures_in_r²SCAN": {"about": "Of the main states. Atoms are given in Å from the guest, with z along the line, and at the core y normal to {111}. The crystal's nearest neighbours are 2.36 Å apart. An interstitial's clean site is the six nearest atoms of the clean cell. A Löwdin charge depends on its basis, and suits only a comparison of the two places.", "clean_core": {"period_ang": 3.85, "in_7.70_ang_of_line": {"rings_of_3_4_5_or_7_atoms": {"5": 2, "7": 6}, "atoms_without_their_four_usual_neighbours": {}}, "shortest_and_longest_bonds_ang": {"Si–Si": [2.31, 2.45]}, "least_and_greatest_bond_angle_deg": [97, 134]}, "at_the_core": {"ang_from_the_core's_middle": 3.1, "side": "away from the extra half-plane (stretched)", "clean_site's_Voronoi_volume_percent_over_the_crystal's": 0.9, "electron's_potential_energy_at_the_clean_site_over_the_far_atoms'_eV": -0.11, "nearest_atoms": "10 Si at 2.52–3.00 Å", "host_atoms_that_moved_over_0.3_bonds": 2, "Lowdin_charge_e": 0.62, "moment_added_to_the_cell_muB": 3.0, "guest's_Hirshfeld_moment_muB": 1.6, "charge_correction_eV": 0.06, "atoms": ["Ti 0.00 0.00 0.00", "Si 0.12 2.52 -0.03", "Si -2.47 -0.67 0.00", "Si 0.90 -0.74 -2.35", "Si 2.02 -0.65 1.65", "Si 2.02 -1.72 -0.55", "Si -2.24 1.72 -0.01", "Si 1.22 1.66 -2.00", "Si 1.36 1.69 1.89", "Si -1.43 -1.45 -2.05", "Si -1.45 -1.59 2.09", "Si 0.70 -1.65 3.25", "Si 1.40 -3.93 -0.12"]}, "in_the_perfect_crystal": {"nearest_atoms": "10 Si at 2.47–2.77 Å", "host_atoms_that_moved_over_0.3_bonds": 0, "Lowdin_charge_e": 0.51, "moment_added_to_the_cell_muB": 3.0, "guest's_Hirshfeld_moment_muB": 1.41, "charge_correction_eV": 0.07, "atoms": ["Ti 0.00 0.00 0.00", "Si 1.16 -0.83 -2.02", "Si 1.16 -0.82 2.02", "Si 0.00 2.47 0.00", "Si -2.33 -0.82 0.00", "Si 1.13 1.60 -1.96", "Si 1.13 1.60 1.96", "Si -1.13 -1.60 -1.96", "Si -2.26 1.60 0.00", "Si 2.26 -1.60 0.00", "Si -1.13 -1.60 1.96"]}}, "notes_on_the_results": {"doubts": ["With the guest taken out again, the dislocation relaxed up to 0.42 eV below the clean cell in r²SCAN. In every method such a fall is taken off the binding of each state whose core has changed in that way, which for the main one is 0.32 eV in r²SCAN, 0.33 eV in HSE06 and 0.33 eV in the dielectric-dependent r²SCAN hybrid. A state that is only about halfway there is unsure by the whole fall, and a level includes any difference between its two charges' falls."]}, "run_times": ["r²SCAN relaxation of the host alone in the dipole's cell, with a search for lower electronic states, in our DFT code (576 atoms): 340 s on 32 vCPUs (AMD EPYC).", "a search of a defect's sites and shapes, with the learned potential PET-MAD, 2 runs (576 atoms): 263 to 500 s each on 16 vCPUs (AMD EPYC).", "r²SCAN relaxation of the defect in the dipole's cell, with a search for lower electronic states, in our DFT code, 33 runs (577 atoms): 49 to 86 s each on one H100.", "relaxations with a learned potential, and not DFT, 19 runs (577 atoms): 3 to 26 s each on one shared H100.", "r²SCAN relaxation of the host after the guest has left, in the dipole's cell, with a search for lower electronic states, in our DFT code, 6 runs (576 atoms): 25 to 30 s each on one H100.", "HSE06 single point of the defect in the dipole's cell, with a search for lower electronic states, in our DFT code, 7 runs (577 atoms): 74 to 142 s each on one H100.", "HSE06 single point of the host alone in the dipole's cell, with a search for lower electronic states, in our DFT code (576 atoms): 47 s on one H200.", "HSE06 single point of the host after the guest has left, in the dipole's cell, with a search for lower electronic states, in our DFT code (576 atoms): 45 s on one H100.", "r²SCAN relaxation of carriers that the clean core traps, in the dipole's cell, with a search for lower electronic states, in our DFT code, 2 runs (576 atoms): 328 to 1,663 s each on 32 vCPUs (AMD EPYC).", "dielectric-dependent r²SCAN hybrid single point of the defect in the dipole's cell, with a search for lower electronic states, in our DFT code (577 atoms): 113 s on one H100.", "dielectric-dependent r²SCAN hybrid single point of the host alone in the dipole's cell, with a search for lower electronic states, in our DFT code (576 atoms): 59 s on one H200.", "dielectric-dependent r²SCAN hybrid single point of the host after the guest has left, in the dipole's cell, with a search for lower electronic states, in our DFT code (576 atoms): 61 s on one H100.", "r²SCAN relaxation of the host alone in the perfect supercell, with a search for lower electronic states, in our DFT code (576 atoms): 321 s on 32 vCPUs (AMD EPYC).", "r²SCAN relaxation of the defect in the perfect supercell, with a search for lower electronic states, in our DFT code, 4 runs (577 atoms): 51 to 56 s each on one H100.", "HSE06 single point of the defect in the perfect supercell, with a search for lower electronic states, in our DFT code, 4 runs (577 atoms): 58 to 256 s each on one H100.", "HSE06 single point of the host alone in the perfect supercell, with a search for lower electronic states, in our DFT code (576 atoms): 47 s on one H100.", "dielectric-dependent r²SCAN hybrid single point of the defect in the perfect supercell, with a search for lower electronic states, in our DFT code (577 atoms): 71 s on one H100.", "dielectric-dependent r²SCAN hybrid single point of the host alone in the perfect supercell, with a search for lower electronic states, in our DFT code (576 atoms): 56 s on one H200."]}